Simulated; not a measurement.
{"formula": "Sr3WO6", "space_group": "P2_1/c", "property": "point defect", "of": {"defect": "interstitial H"}, "method": {"name": "DD-RSH-CAM supercell at one k-point, with the atoms held where r²SCAN left them after a search in PBEsol, and corrected for its size", "program": "VASP 6.6.1, with our DFT code for the band gap and the permittivities, and pydefect 0.10.1 for the correction"}, "notes": ["Charges from +1 to −1 were calculated, in a supercell of 80 atoms whose images lie 11.6 Å apart. There, at one mean-value k-point, away from Γ, VASP relaxed eleven defect structures with PBEsol, and then, with r²SCAN, the best at each charge that the defect held. A relaxation stops, often at its first step in the second functional, once it is predicted to gain under 4 meV more in the first or 8 meV in the second, and that gain is counted. One that runs out of steps may have up to 50 meV left. The size correction (after Kumagai and Oba) uses a static permittivity of 18 to 25 by axis.", "Only its likeliest places were calculated, so a lower one may have been missed. Only the nearest neighbours are listed, so longer bonds may be left out.", "The remaining notes are on the crystal's structure and ground state.", "In a wide-gap oxide of Ti, V, Nb, Ta, Mo or W, the gap in r²SCAN is typically 0 to 15% below the measured edge of absorption, by our tests."], "caution": "Some of these results are doubtful; see the notes after them.", "values": {"host_band_gap_eV": 5.96, "stable_charges": [1, 0, -1], "further_charges_may_be_stable": true, "transition_levels": [{"charges": "+1/0", "above_valence_band_eV": 4.84, "below_conduction_band_eV": 1.11}, {"charges": "0/-1", "above_valence_band_eV": 5.74, "below_conduction_band_eV": 0.22}]}, "structure": {"cell": {"a": 5.821, "b": 6.07, "c": 10.18, "beta": 124.89}, "sites": [["Sr", "2a", 0, 0, 0], ["Sr", "4e", 0.2314, 0.0519, 0.7454], ["W", "2d", 0.5, 0, 0.5], ["O", "4e", 0.1858, 0.1731, 0.4552], ["O", "4e", 0.2697, 0.7371, 0.4355], ["O", "4e", 0.385, 0.0467, 0.2828]], "relaxed_in": "r²SCAN", "starting_structure": "a calculated one from the Materials Project"}, "ground_state": {"method": "r²SCAN", "program": "our DFT code", "energy_above_hull_meV_per_atom": 6, "magnetic_order": "none"}, "notes_on_the_results": {"notes": ["VASP then ran DD-RSH-CAM on four of the defect's structures and on the perfect cell, with the atoms held. Those are the states that were stable in r²SCAN or might become so, and the hybrid hasn't tested any other charge. The valence-band top is the perfect cell's highest level, moved by r²SCAN's step from its k-point to the true top, and the gap of 6.0 eV is DD-RSH-CAM's by our DFT code. These values leave out spin–orbit coupling, which narrows the ground state's gap by 0.05 eV. DD-RSH-CAM's share of exact exchange falls from 100% at short range to 26% at long range, which is the inverse of the crystal's electronic permittivity, and is half way between at 0.3 Å. Where a band edge is made of d levels whose shell isn't full, DD-RSH-CAM's gap can be far too wide: by 1 to 3 eV in the monoxides from MnO to NiO (Liu et al., 2020, J. Phys.: Condens. Matter 32, 015502). In our tests it is 0.7 eV too wide in TiO₂, whose shell is empty, and in LiCoO₂, whose cobalt has no moment, it is 6.5 eV where HSE06 gives 4.2.", "As the Fermi level rises through the gap, the defect's charge goes from +1 to 0, then −1. (+1/0) lies 4.84 eV above the valence-band top and 1.11 eV below the conduction-band bottom. (0/−1) lies 5.74 eV above the valence-band top and 0.22 eV below the conduction-band bottom.", "Counting from the valence-band top, the study from r²SCAN's energies, in HSE06's gap of 4.5 eV, has (+1/0) at 3.55 eV. That puts (+1/0) 0.98 eV below HSE06's conduction-band bottom. That study's energy at a charge of 0 isn't plain r²SCAN's, whose self-interaction tends to spread a carrier. The trapped electron's energy is taken from its orbital, as calculated in the same structure without that carrier.", "At a charge of +1, it has 1 O at 0.98 Å. At a charge of 0, with one unpaired electron and 84% of the atoms' spin on one W, it has 1 O at 0.97 Å. At a charge of −1, it has 1 W at 1.78 Å, 2 O at 2.08 Å and 2 Sr at 2.37 to 2.46 Å, and one O atom has moved 0.7 Å away from it.", "At a charge of 0, DD-RSH-CAM leaves a force of 1.2 eV/Å, net of any in the perfect cell, on an atom, so that state might gain up to some tenths of an eV by relaxing. With self-interaction taken out, the study in r²SCAN traps an electron 0.98 eV from the conduction-band bottom, at a charge of 0. Methods can differ by half an eV or more on such a carrier, even on one structure.", "No starting structure put a second electron into the first one's distortion, so a state with two may lie lower than any here, which would deepen its level or add one.", "In the study in r²SCAN, the last electron at a charge of −1 is bound hardly more deeply, if at all, than one that traps itself in the perfect crystal, which gains 0.40 eV with its self-interaction avoided. So it may belong or pass to the host, and that charge may not be stable.", "The remaining notes are on the crystal's structure and ground state.", "The crystal lies 6 meV per atom above another structure of this formula, one from the Materials Project in space group P1."], "on_the_method": {"known_error": "This sort of defect wasn't checked systematically, but donors' levels deeper than 0.1 eV were 0.4 eV from measured ones on average, and anion vacancies' 0.2 eV."}}, "run_times": {"this_property": ["Our DFT code, r²SCAN DFPT permittivity and Born charges with their ground state (20 atoms, 36 k-points, further k-points of its own for the field's response): 24 s on 16 vCPUs (AMD EPYC).", "Our DFT code, RPA@r²SCAN dielectric matrix at one q-point with its ground state (20 atoms, 2 k-points, 1,231 empty bands, 150 eV screening cutoff): 17 s on 16 vCPUs (AMD EPYC).", "Our DFT code, DD-RSH-CAM single point (20 atoms, 24 k-points): 78 s on 16 vCPUs (AMD EPYC).", "Our DFT code, DD-RSH-CAM's screened stand-in single point with band energies (20 atoms, 24 k-points, bands at 5 k-points): 72 s on 16 vCPUs (AMD EPYC).", "Our DFT code, r²SCAN single point (20 atoms, 36 k-points): 14 s on 4 vCPUs (AMD EPYC).", "Our DFT code, HSE06 single point with band energies (20 atoms, 24 k-points, bands at 5 k-points): 94 s on 16 vCPUs (AMD EPYC).", "Our DFT code, r²SCAN single point with band energies (20 atoms, 64 k-points, bands at 4 k-points): 21 s on 4 vCPUs (AMD EPYC).", "Our DFT code, r²SCAN DFPT Γ-point phonons, permittivity and Born charges with their ground state (20 atoms, 36 k-points, further k-points of its own for the field's response): 51 s on 16 vCPUs (AMD EPYC).", "pydefect, finite-size charge corrections, 19 runs: 2 to 3 s each on 4 vCPUs, summing to 39 s.", "Its runs, timed or not, include those on the perfect crystal, and the semilocal search for the defect's structures."]}}